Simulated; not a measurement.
{"formula": "LiNbO3", "space_group": "C2/m", "property": "spin–orbit splittings at the band edges", "method": {"name": "r²SCAN with spin–orbit coupling", "program": "dft", "known_error": "In our tests on 11 semiconductors with no atom heavier than tellurium, r²SCAN's split-off energies were typically 5% under the measured ones (in Carrier and Wei, arXiv:cond-mat/0403409), while its gaps are usually too narrow, and its spin splittings have had only one test against measurement (Sakano et al., arXiv:1205.3005)."}, "notes": ["The bands, and so the gap, were made self-consistent with spin–orbit coupling, with no atom moved.", "The crystal has an inversion, which with time reversal keeps every level twofold, so no band's spins are split.", "Coordinates of k are in the reciprocal axes of the conventional cell.", "The remaining notes are on the crystal's structure and ground state.", "In a wide-gap oxide of Ti, V, Nb, Ta, Mo or W, the gap in r²SCAN is typically 0 to 15% below the measured edge of absorption, by our tests."], "structure": {"cell": {"a": 5.041, "b": 9.671, "c": 5.055, "beta": 101.52}, "sites": [["Li", "4g", 0, 0.1643, 0], ["Nb", "4h", 0, 0.344, 0.5], ["O", "4i", 0.3027, 0, 0.2977], ["O", "8j", 0.2434, 0.2917, 0.2637]], "relaxed_in": "r²SCAN", "starting_structure": "a calculated one from the Materials Project"}, "values": {"r²SCAN_gap_without_the_coupling_eV": 4.08, "r²SCAN_gap_with_the_coupling_eV": 4.07, "valence_top_at": "near k = (0.24, 0.04, −0.04)", "conduction_bottom_at": "near k = (0.28, 0.97, 0.19)", "valence_spin_splitting_meV": 0, "valence_spin_splitting_coefficient_α_eV_Å": 0, "conduction_spin_splitting_meV": 0, "conduction_spin_splitting_coefficient_α_eV_Å": 0}, "measured": ["Measured on LiNbO3 (R3c): optical gap 3.8 eV (single crystal, onset of fundamental absorption, approximate).", "Measured on LiNbO3 (R3c): optical gap 3.83 eV (optical absorption).", "Measured on LiNbO3 (R3c): optical gap 3.78 eV (single crystal, indirect, non-reduced crystal, optical absorption)."], "ground_state": {"method": "r²SCAN", "program": "dft", "energy_above_hull_meV_per_atom": 60, "magnetic_order": "none"}, "notes_on_the_results": {"notes": ["Without the coupling, neither edge is a threefold level that lies clear of the other bands, so no split-off energy is given.", "The remaining notes are on the crystal's structure and ground state.", "The crystal lies 60 meV per atom above another structure of this formula, a measured one (COD 2101175) in space group R3c."]}, "run_times": {"this_property": ["r²SCAN+SOC single point with band energies (10 atoms, 90 k-points, with a search for the band edges over many further k-points): 7 s on 16 vCPUs (AMD EPYC)."]}}